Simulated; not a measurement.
{"formula": "InAsS3", "space_group": "Cmc2_1", "property": "point defect", "of": {"defect": "In vacancy"}, "method": {"name": "HSE06 supercell at one k-point, with the atoms held where r²SCAN+rVV10 left them after a search in PBEsol, and corrected for its size", "program": "VASP 6.6.1, with our DFT code for the band gap and the permittivities, and pydefect 0.10.1 for the correction"}, "notes": ["Charges from +3 to −3 were calculated, in a supercell of 50 atoms whose images lie 9.7 Å apart. There, at one mean-value k-point, away from Γ, VASP relaxed 39 defect structures with PBEsol, and then, with r²SCAN+rVV10, the best at each charge that the defect held. A relaxation stops, often at its first step in the second functional, once it is predicted to gain under 4 meV more in the first or 8 meV in the second, and that gain is counted. One that runs out of steps may have up to 50 meV left. The size correction (after Kumagai and Oba) uses a static permittivity of 8 to 96 by axis.", "VASP then ran HSE06 on six of the defect's structures and on the perfect cell, with the atoms held. Those are the states that were stable in r²SCAN or might become so, and the hybrid hasn't tested any other charge. The valence-band top is the perfect cell's highest level, moved by r²SCAN's step from its k-point to the true top, and the gap of 1.5 eV is HSE06's by our DFT code.", "Only the nearest neighbours are listed, so longer bonds may be left out.", "The remaining notes are on the crystal's structure and ground state.", "The gap in r²SCAN+rVV10 is typically 20 to 30% too narrow, by our tests."], "caution": "Some of these results are doubtful; see the notes after them.", "values": {"host_band_gap_eV": 1.5, "stable_charges": [3, 2, 1, -3], "transition_levels": [{"charges": "+3/+2", "above_valence_band_eV": 0.15, "below_conduction_band_eV": 1.35}, {"charges": "+2/+1", "above_valence_band_eV": 0.52, "below_conduction_band_eV": 0.97}, {"charges": "+1/-3", "above_valence_band_eV": 0.6, "below_conduction_band_eV": 0.89}]}, "structure": {"cell": {"a": 3.692, "b": 18.704, "c": 6.313}, "sites": [["In", "4a", 0, 0.164, 0], ["As", "4a", 0, 0.3546, 0.001], ["S", "4a", 0, 0.0803, 0.3419], ["S", "4a", 0, 0.2505, 0.6501], ["S", "4a", 0, 0.4137, 0.3225]], "relaxed_in": "r²SCAN+rVV10", "starting_structure": "a calculated one from the Alexandria database"}, "ground_state": {"method": "r²SCAN+rVV10", "program": "our DFT code", "energy_above_hull_meV_per_atom": 40, "magnetic_order": "none"}, "notes_on_the_results": {"notes": ["As the Fermi level rises through the gap, the defect's charge goes from +3 to +2, then +1, then −3. (+3/+2) lies 0.15 eV above the valence-band top and 1.35 eV below the conduction-band bottom. (+2/+1) lies 0.52 eV above the valence-band top and 0.97 eV below the conduction-band bottom. (+1/−3) lies 0.60 eV above the valence-band top and 0.89 eV below the conduction-band bottom. It takes more than one electron at once (negative U), and there the charge 0 lies 0.59 eV higher, −1 lies 0.33 eV higher and −2 lies 0.48 eV higher by a hydrogen-like estimate.", "Counting from the valence-band top, the study from r²SCAN+rVV10's energies, in the same gap, has (+3/+2) at 0.18 eV; (+2/−3) at 0.47 eV. Not all of that study's levels are settled.", "At a charge of −3, its 6 nearest S (at first 2.60 to 2.74 Å away) move by up to 0.2 Å outwards and 0.1 Å inwards. At a charge of +1, one S atom nearby moves 2.2 Å, into the empty site, and then has 2 S at 2.07 Å. At a charge of +2, with one unpaired electron and 67% of the atoms' spin on three S, one S atom nearby moves 2.3 Å, into the empty site, and then has 2 S at 2.03 Å. At a charge of +3, one S atom nearby moves 2.5 Å, into the empty site, and then has 2 S at 2.00 Å.", "At a charge of +3, HSE06 leaves a force of 0.7 eV/Å, net of any in the perfect cell, on an atom, so that state might gain up to some tenths of an eV by relaxing.", "At a charge of −1 or above, the vacancy's holes can bond the anions around it in many ways. So further starting structures brought those anions together, or moved one towards the empty site. The most promising new structures, if any, were also relaxed in r²SCAN+rVV10, and count where it finds them clearly lower. A still lower one isn't ruled out. That near the valence-band top, and at so high a charge, (+3/+2) may not lie in the gap at all, given the error of the correction for the cell's size."], "on_the_method": {"known_error": "This sort of defect wasn't checked systematically, but donors' levels deeper than 0.1 eV were 0.3 eV from measured ones on average, and anion vacancies' 0.5 eV."}}, "run_times": {"this_property": ["Our DFT code, r²SCAN single point, 2 runs (10 atoms): 10 s (40 k-points) and 15 s (200 k-points) on 4 vCPUs (AMD EPYC).", "Our DFT code, r²SCAN single point with band energies, 3 runs (10 atoms, 40 k-points): from 10 s (bands at 8 k-points) to 21 s (bands at 63 k-points) on 4 vCPUs (AMD EPYC), summing to 45 s.", "Our DFT code, HSE06 single point with band energies (10 atoms, 100 k-points, bands at 2 k-points): 2.2 min on 16 vCPUs (Intel Xeon).", "Our DFT code, r²SCAN single point with band energies (10 atoms, 135 k-points, bands at 4 k-points): 17 s on 4 vCPUs (Intel Xeon).", "Our DFT code, r²SCAN DFPT Γ-point phonons, permittivity and Born charges with their ground state (10 atoms, 60 k-points, 240-point k-mesh for the density and further k-points of its own for the field's response): 67 s on 16 vCPUs (Intel Xeon).", "pydefect, finite-size charge corrections, 48 runs: 2 to 5 s each on 4 vCPUs (Intel Xeon), summing to 1.9 min.", "Its runs, timed or not, include those on the perfect crystal, and the semilocal search for the defect's structures."]}}